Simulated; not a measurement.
{"molecule": "SO2Br2", "what": "The cross section and rate for the ionisation of dibromodioxosulfur by electrons, with its polarisability, in the gas", "formula": "Br2O2S", "about": "Each species is calculated as one molecule in vacuum, in its lowest form found. Molecules are chosen to fill series, and some have never been made.", "series": ["The ions of MO2Br2, in the gas", "The ions of SO2X2, in the gas", "The ions of SOₙBr2, in the gas", "The ions of SO2Brₙ, in the gas"], "method": {"structure": "The lowest form found of the neutral, a singlet, from starts that the learned potential OrbMol-v2 proposed. It was relaxed in ωB97X-D3(BJ), in PySCF.", "cross_section": "The binary-encounter-Bethe (BEB) model of Kim and Rudd (Phys. Rev. A 50, 3954), a formula with no fitted constant, on the binding and kinetic energies of Hartree–Fock orbitals from PySCF 2.15.1. Those are in def2-TZVP. The level with the largest share (94%) of the orbital that ωB97X-D3(BJ)'s ion lacks is moved to ωB97M-V's vertical ionisation energy, as is any that lies above that, and the others keep Hartree–Fock's energies, which are often too deep. The rates depend strongly on those levels, so they're rougher than the peak. It's the total over all the ions that a collision gives, but leaves out excitation followed by autoionisation. Orbitals of like energies are listed together. Atoms beyond Ne have that basis uncontracted, and SBKJC core potentials, after Huo and Kim (Chem. Phys. Lett. 319, 576). Ionisation from those cores is left out.", "on_G₀W₀'s_levels": "The same sum, on ωB97X-D3(BJ)'s orbitals in that basis, with their binding energies from PySCF's G₀W₀ (density-fitted, by analytic continuation), and with no level moved. Each estimates a band of the photoelectron spectrum, without spin–orbit coupling, though beyond about 20 eV a real band often breaks up into satellites. Levels that DFT puts deeper than 40 eV only keep DFT's energies, and are marked so. A level's make-up is Löwdin's, in the free atoms' orbitals.", "dipole_and_polarisability": "ωB97M-V without its VV10 term, in PySCF, with all electrons in x2c-TZVPPall and diffuse functions. The polarisability is the electronic part alone, from the dipole in small static fields."}, "checks_against_measurements": ["On 13 measured peak cross sections of main-group molecules (etchants, CO2 and halides of Si, Ga, Ge and Sn), BEB on Hartree–Fock's levels is off by a mean of 1.54 Å² (20.6%), and it misses the limits that were set beforehand (20% in values, 50% in their differences, and 85% of those with the right sign). Its mean signed error is -9.8%, and its largest is 3.71 Å². Its differences between related molecules are 38% off, and 10 of the 11 that are clearly not zero have the right sign. On those 13, BEB on G₀W₀'s levels is off by 22.7%, and misses the limits too. On 7 more (alcohols, oxides of nitrogen and C2H2), which are too few to judge, the two are off by 12.5% and 20.6%, or 16.1% and 19.5% with a rough value for SiMe4.", "The rates, and the cross sections away from the peak, aren't checked.", "On 240 measured photoelectron bands up to 20 eV, of 50 small closed-shell molecules with no metal (matched in order), G₀W₀ is off by a mean of 0.24 eV (1.6%) and at most 1.0 eV, which passes the limit of 3% that was set beforehand. On 58 measured first bands of closed shells, many with heavy atoms, G₀W₀ is off by a mean of 0.15 eV (1.3%) and at most 0.5 eV, which passes the limit of 3% that was set beforehand. Radicals' aren't checked.", "On 16 measured polarisabilities (of hydrides, halides, three metallocenes and OsO4), ωB97M-V is off by a mean of 0.31 Å³ (3.6%), which passes the limit of 6% that was set beforehand, as do its trends. It had no case like this one, so this counts as unchecked."], "vertical_ionisation_energy_eV": {"ωB97M-V": 11.36, "PBE0-D3(BJ)": 11.07, "r²SCAN-D4": 10.9, "B2GP-PLYP-D3(BJ)": 11.23, "CCSD(T)": 11.31}, "Hartree–Fock_orbitals_[binding_eV,kinetic_eV,electrons]": [[12.2, 20.5, 2, "moved to the ionisation energy"], [12.5, 24.7, 2], [12.7, 28.8, 2], [13.1, 39.5, 2], [13.5, 20.1, 2], [15.0, 48.9, 2], [15.1, 54.5, 2], [15.5, 54.2, 2], [19.0, 59.8, 2], [19.6, 43.0, 2], [19.7, 32.8, 2], [23.5, 42.7, 2], [29.7, 13.9, 2], [30.8, 18.9, 2], [38.4, 72.4, 2], [41.4, 53.1, 2], [560.8, 794.5, 4]], "BEB_cross_section_Å²": {"12 eV": 0.0769, "15 eV": 1.09, "20 eV": 3.54, "30 eV": 7.29, "50 eV": 10.6, "70 eV": 11.5, "100 eV": 11.4, "200 eV": 9.18, "500 eV": 5.46, "1000 eV": 3.33}, "its_peak": {"eV": 79, "Å²": 11.5}, "BEB_rate_coefficient_for_Maxwellian_electrons_m³_per_s": {"kT = 2 eV": {"value": 1.5e-16, "with_the_methods'_highest_and_lowest_ionisation_energies": [1.5e-16, 1.7e-16]}, "kT = 3 eV": {"value": 1.6e-15, "with_the_methods'_highest_and_lowest_ionisation_energies": [1.6e-15, 1.7e-15]}, "kT = 5 eV": {"value": 1.2e-14, "with_the_methods'_highest_and_lowest_ionisation_energies": [1.2e-14, 1.3e-14]}, "kT = 10 eV": {"value": 7.2e-14, "with_the_methods'_highest_and_lowest_ionisation_energies": [7.2e-14, 7.3e-14]}}, "on_G₀W₀'s_levels": {"G₀W₀_levels_[binding_eV,kinetic_eV,electrons,make-up]": [[11.5, 22.0, 2, "96% Br 4p"], [11.6, 28.4, 2, "83% Br 4p"], [11.8, 36.7, 2, "67% Br 4p, 33% O 2p"], [12.3, 40.5, 2, "54% Br 4p, 41% O 2p"], [12.7, 21.2, 2, "92% Br 4p"], [13.7, 50.7, 6, "72% O 2p, 23% Br 4p"], [16.8, 61.0, 2, "67% O 2p"], [17.5, 46.5, 2, "50% O 2p, 22% S 3p"], [17.9, 30.2, 2, "38% S 3p, 30% O 2p"], [20.8, 41.1, 2, "23% Br 4s, 22% O 2s"], [25.7, 14.1, 2, "86% Br 4s"], [26.5, 20.1, 2, "69% Br 4s"], [32.5, 73.2, 2, "67% O 2s, 27% S 3p"], [35.4, 50.2, 2, "49% O 2s, 33% S 3s"], [524.3, 793.8, 4, "100% O 1s", "DFT's"]], "BEB_cross_section_Å²": {"12 eV": 0.115, "15 eV": 1.6, "20 eV": 4.48, "30 eV": 8.68, "50 eV": 12.3, "70 eV": 13.1, "100 eV": 12.9, "200 eV": 10.3, "500 eV": 6.09, "1000 eV": 3.7}, "its_peak": {"eV": 76, "Å²": 13.2}, "BEB_rate_coefficient_for_Maxwellian_electrons_m³_per_s": {"kT = 2 eV": 2e-16, "kT = 3 eV": 2.1e-15, "kT = 5 eV": 1.5e-14, "kT = 10 eV": 8.6e-14}, "agreement": "Its first level, at 11.48 eV, is within 1% of ωB97M-V's vertical ionisation energy without its spin–orbit shift. Its peak is 14% above that on Hartree–Fock's levels, and its rate at kT = 3 eV is 33% above theirs."}, "in_ωB97M-V": {"dipole_moment_D": 2.22, "mean_polarisability_Å³": 10.9}, "atoms_in_ωB97X-D3(BJ)_Å": "S 0.000 0.000 0.000; O 0.059 1.006 -0.999; O -0.818 0.112 1.154; Br 2.038 -0.399 0.666; Br -0.487 -1.884 -0.984", "run_times": ["ωB97X-D3(BJ) relaxations of a neutral species, with its vibrations, and its single points in four functionals and with spin–orbit coupling, and its ions at that structure, its Hartree–Fock orbitals and its dipole in small fields, in PySCF (5 atoms): 572 s on 4 vCPUs (AMD EPYC).", "ωB97X-D3(BJ) single points of a neutral and its cation, with the neutral's Hartree–Fock orbitals and G0W0 levels, in PySCF (5 atoms): 77 s on 4 vCPUs (AMD EPYC)."]}